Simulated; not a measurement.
{"subject": "Segregation of Ni in place of Al to the coincidence interface of NiAl(110) with N-terminated wurtzite AlN(000-1)", "series": ["Guests in place of Al at the coincidence interface of NiAl(110) with N-terminated wurtzite AlN(000-1), in which the guest changes", "Ni in place of Al at the interfaces of NiAl (CsCl type), in which the other material or the faces that meet changes"], "method": "Plane-wave PAW r²SCAN, at a cutoff of 510 eV, with no spin–orbit coupling, zero-point energy or entropy. The periodic cell has 196 sites and one guest for every 0.93 nm² of the interface, 8.1 Å from its images. Its size is fixed, and its second interface, whose atoms are held, is 14.2 Å away across the NiAl. The learned potential PET-MAD proposed forms at the interface from 71 starts. r²SCAN relaxed 8 of those forms, mostly the likeliest to be lowest. The perfect crystal, in a cell of 128 sites, was searched likewise. A guest beside a vacancy wasn't tried, and a large one may lie lower there. Nor was it tried on the sites of the AlN or inside that, where it may lie lower. Relaxations ran to 0.015 eV/Å, looser than the program's default, on 4 k-points with a Gaussian smearing of 0.25 eV. Each energy is a single point on 26 k-points, at a smearing of 0.15 eV, with a search for lower electronic states, extrapolated to no smearing. In those the program solves a few k-points and interpolates to the rest, which isn't its default, and the search's trials take a coarser mesh. The other cells' meshes are about as dense. The other methods are such single points on r²SCAN's lowest structures, scaled to their own volume of NiAl: PBEsol (480 eV, lengths × 0.9993) and RPBE (480 eV, lengths × 1.0186). Neighbours are an element's atoms up to 1.25 times as far as its nearest. A Bader charge is left out where the program warned that the basins are ill-defined. A segregation energy is a form's energy less that of the guest's lowest form in the perfect crystal, so a negative one means that the interface binds it. Whether the guest would dissolve or precipitate isn't tested.", "known_errors": "In our tests on 6 cases at interfaces, twice the area moved the lowest segregation energy by 0.04 eV on average (8% of the mean size, and at most 0.11 eV), and the change in the work of separation by 0.07 eV on average (8% of the mean size, and at most 0.18 eV). Harder searches on other potentials found a form over 0.05 eV lower, in the bulk or at the interface, in none of 20 random cases, and on the faces in 4 of 20. None of those tests had a compound wire or SiO2. ", "lab_check": "Too few measurements could be compared to pass or fail our segregation energies at interfaces. Against the only one, a loosely measured enthalpy at Al's interface with Al₂O₃, r²SCAN bound the guest too weakly, by 57% of the measured size.", "clean_interface": {"method": "r²SCAN", "surface_cells_of_wire_and_partner": [8, 11], "angle_between_their_shortest_lattice_vectors_deg": 12.4, "wire_strain_percent": 0, "partner_principal_strains_percent": [3.7, -2.7], "wire_thickness_A": 14.2, "partner_thickness_A": 10.3, "wire_atoms_in_a_full_layer": 16, "wire_atoms_added_at_the_interface": -4, "wires_outer_layers": [{"atoms": 12, "spacing_from_the_partners_first_layer_A": 1.84}], "pairs_across_the_interface": {"Al-Al": {"shortest_A": 2.65, "within_2.9_A": {"pairs_per_nm2": 6.5, "mean_A": 2.77}}, "Al-N": {"shortest_A": 1.88, "within_2.3_A": {"pairs_per_nm2": 7.5, "mean_A": 1.94}}, "Ni-Al": {"shortest_A": 2.72, "within_2.94_A": {"pairs_per_nm2": 5.4, "mean_A": 2.83}}, "Ni-N": {"shortest_A": 1.98, "within_2.34_A": {"pairs_per_nm2": 5.4, "mean_A": 2.03}}}, "work_of_separation_J_m2": 3.96, "parted_face": "The faces keep the interface's own arrangement or number of atoms, so they aren't both perfect.", "work_of_adhesion_against_a_perfect_face_J_m2": 3.44, "work_of_parting_one_layer_within_the_wire_J_m2": 3.42, "found_by": "learned potentials' searches over translations and the number of the wire's formula units, with the lowest forms relaxed in r²SCAN. The orientation and termination were chosen, and the interface was kept sharp.", "antisites": "The clean interface already has Ni on a site of the crystal's Al (2.8 Å from the plane). Sites here are named by their atoms in the clean cell. So a guest or vacancy in such an atom's place is really on the other sublattice, and its binding includes that antisite's removal, while the other element in its place restores the crystal's order."}, "in_the_perfect_crystal": [{"form": "in place of Al", "r²SCAN": {"site_without_the_guest": {"neighbours": "8 Ni at a mean 2.48 Å and 6 Al at a mean 2.86 Å", "Voronoi_volume_A3": 11.7}, "guest_to_neighbours_A": {"Ni": [2.49, 2.49, 2.49, 2.49, 2.5, 2.5, 2.5, 2.5], "Al": [2.8, 2.8, 2.8, 2.8, 2.81, 2.81]}, "guest_Voronoi_volume_A3": 11.7, "largest_move_of_the_host_A": 0.06, "guest_Bader_charge_e": -0.22, "guest_Hirshfeld_moment_muB": 0.0}, "PBEsol": {"guest_Hirshfeld_moment_muB": 0.0}, "RPBE": {"guest_Hirshfeld_moment_muB": 0.0}}], "at_the_interface": [{"form": "in place of Al, 3.0 Å from the plane", "such_places_per_nm2": 1.08, "r²SCAN": {"site_without_the_guest": {"neighbours": "6 Ni at a mean 2.43 Å and 5 Al at a mean 2.79 Å", "Voronoi_volume_A3": 14.2}, "guest_to_neighbours_A": {"Al": [2.3, 2.65, 2.66, 2.76, 2.83], "Ni": [2.35, 2.41, 2.44, 2.47, 2.47, 2.5]}, "guest_Voronoi_volume_A3": 12.6, "largest_move_of_the_host_A": 0.36, "guest_Bader_charge_e": -0.71, "guest_Hirshfeld_moment_muB": 0.0, "segregation_energy_eV": -0.46}, "PBEsol": {"guest_Hirshfeld_moment_muB": 0.0}, "RPBE": {"guest_Hirshfeld_moment_muB": 0.0}}, {"form": "in place of Al, 2.9 Å from the plane", "such_places_per_nm2": 1.08, "r²SCAN": {"site_without_the_guest": {"neighbours": "7 Ni at a mean 2.48 Å and 6 Al at a mean 2.85 Å", "Voronoi_volume_A3": 12.7}, "guest_to_neighbours_A": {"Ni": [2.43, 2.46, 2.49, 2.51, 2.56, 2.58, 2.6], "Al": [2.44, 2.56, 2.61, 2.85, 2.89]}, "guest_Voronoi_volume_A3": 12.1, "largest_move_of_the_host_A": 0.34, "guest_Bader_charge_e": -0.63, "guest_Hirshfeld_moment_muB": 0.0, "segregation_energy_eV": -0.41}}, {"form": "in place of Al, 0.9 Å from the plane", "such_places_per_nm2": 1.08, "r²SCAN": {"site_without_the_guest": {"neighbours": "1 N at a mean 1.90 Å and 3 Ni at a mean 2.41 Å", "Voronoi_volume_A3": 14.9}, "guest_to_neighbours_A": {"N": [1.96], "Al": [2.36, 2.61, 2.67, 2.84], "Ni": [2.5, 2.51, 2.55]}, "guest_Voronoi_volume_A3": 14.4, "largest_move_of_the_host_A": 0.24, "guest_Bader_charge_e": -0.41, "guest_Hirshfeld_moment_muB": 0.0, "segregation_energy_eV": -0.15}}, {"form": "in place of Al, 2.9 Å from the plane", "such_places_per_nm2": 1.08, "r²SCAN": {"site_without_the_guest": {"neighbours": "8 Ni at a mean 2.46 Å and 6 Al at a mean 2.90 Å", "Voronoi_volume_A3": 11.7}, "guest_to_neighbours_A": {"Ni": [2.35, 2.44, 2.45, 2.45, 2.48, 2.48, 2.53, 2.56], "Al": [2.67, 2.83, 2.86, 2.86, 2.87, 2.94]}, "guest_Voronoi_volume_A3": 11.5, "largest_move_of_the_host_A": 0.11, "guest_Hirshfeld_moment_muB": 0.0, "segregation_energy_eV": -0.1}}, {"form": "in place of Al, 2.9 Å from the plane", "such_places_per_nm2": 1.08, "r²SCAN": {"site_without_the_guest": {"neighbours": "8 Ni at a mean 2.48 Å and 6 Al at a mean 2.89 Å", "Voronoi_volume_A3": 11.8}, "guest_to_neighbours_A": {"Ni": [2.34, 2.45, 2.46, 2.47, 2.51, 2.53, 2.55, 2.67], "Al": [2.69, 2.72, 2.74, 2.78, 2.9, 3.07]}, "guest_Voronoi_volume_A3": 11.7, "largest_move_of_the_host_A": 0.16, "guest_Bader_charge_e": -0.24, "guest_Hirshfeld_moment_muB": 0.0, "segregation_energy_eV": -0.07}}, {"form": "in place of Al, 2.8 Å from the plane", "such_places_per_nm2": 1.08, "r²SCAN": {"site_without_the_guest": {"neighbours": "8 Ni at a mean 2.48 Å and 5 Al at a mean 2.88 Å", "Voronoi_volume_A3": 11.9}, "guest_to_neighbours_A": {"Ni": [2.39, 2.47, 2.49, 2.49, 2.5, 2.52, 2.58, 2.59], "Al": [2.68, 2.74, 2.77, 2.87, 2.89]}, "guest_Voronoi_volume_A3": 11.8, "largest_move_of_the_host_A": 0.12, "guest_Bader_charge_e": -0.23, "guest_Hirshfeld_moment_muB": 0.0, "segregation_energy_eV": 0.06}}, {"form": "in place of Al, 0.7 Å from the plane (the tightest site)", "such_places_per_nm2": 1.08, "r²SCAN": {"site_without_the_guest": {"neighbours": "2 N at a mean 2.22 Å, 6 Ni at a mean 2.49 Å and 5 Al at a mean 2.96 Å", "Voronoi_volume_A3": 11.7}, "guest_to_neighbours_A": {"N": [2.25, 2.37], "Ni": [2.33, 2.33, 2.5, 2.56, 2.59, 2.74], "Al": [2.59, 2.69, 2.8, 3.23]}, "guest_Voronoi_volume_A3": 12.0, "largest_move_of_the_host_A": 0.2, "guest_Bader_charge_e": 0.13, "guest_Hirshfeld_moment_muB": 0.78, "segregation_energy_eV": 0.25}}, {"form": "in place of Al, 1.0 Å from the plane (the roomiest site)", "such_places_per_nm2": 1.08, "r²SCAN": {"site_without_the_guest": {"neighbours": "1 N at a mean 1.94 Å and 4 Ni at a mean 2.50 Å", "Voronoi_volume_A3": 15.8}, "guest_off_that_site_A": 0.81, "guest_to_neighbours_A": {"N": [1.97], "Ni": [2.31, 2.52, 2.63], "Al": [2.58, 2.6, 2.72, 3.17]}, "guest_Voronoi_volume_A3": 16.2, "largest_move_of_the_host_A": 0.24, "guest_Bader_charge_e": -0.02, "guest_Hirshfeld_moment_muB": 0.62, "segregation_energy_eV": 0.76}}], "lowest_form": {"segregation_energy_eV": {"r²SCAN": -0.46, "PBEsol": -0.41, "RPBE": -0.41}, "agreement": "The methods agree on the sign. In r²SCAN, PBEsol and RPBE the interface binds the guest. They span 0.05 eV, or 11% of the largest."}, "cohesion": {"method": "The cell is parted between its two materials by 13 Å of vacuum, with a dipole correction, and relaxed. The change in the work of separation is the guest's energy on the faces less that in its lowest form at the interface (Rice and Wang's measure), so a positive one strengthens it and a negative one embrittles it. This is ideal brittle parting, with no plasticity, and it matters only as far as the guest gathers there. r²SCAN relaxed 8 of the potential's forms on the faces. The two materials stay joined at the cell's second interface.", "lab_check": "This sort missed its lab check, of the sign of a guest's effect on adhesion. With the guest in the lowest form that counted on either face, r²SCAN (in some cases r²SCAN+rVV10) had the right sign in 12 of 13 cases where it lowers a measured adhesion, and in 6 of 11 where it raises one (3 of 11 before we found values on oxides' faces unsound, and stopped counting them). With the guest kept on the wire's face those were 9 of 13 and 9 of 11. Most of the measurements are loose, and a bare face can be far more reactive than a real one.", "doubts": ["Some of these results are doubtful; see the notes after them."], "with_the_guest_on_the_face_of_the_wire": {"form": "0.3 Å beneath the outermost plane of the face of NiAl, with one Al site left empty 2.8 Å away", "r²SCAN": {"site_without_the_guest": {"neighbours": "3 Ni at a mean 2.44 Å and 4 Al at a mean 2.86 Å"}, "guest_off_that_site_A": 2.84, "guest_to_neighbours_A": {"Al": [2.24, 2.43, 2.43, 2.44], "Ni": [2.56, 2.71, 2.71]}, "largest_move_of_the_host_A": 0.2, "guest_Bader_charge_e": -1.37, "guest_Hirshfeld_moment_muB": 0.0, "change_in_work_function_eV": -0.07, "segregation_energy_eV": -0.49}, "PBEsol": {"guest_Hirshfeld_moment_muB": 0.0}, "RPBE": {"guest_Hirshfeld_moment_muB": 0.0}, "change_in_work_of_separation_eV_per_guest": {"r²SCAN": -0.04, "PBEsol": 0.03, "RPBE": -0.21}, "at_this_coverage": {"r²SCAN": {"J_m2": -0.01, "percent_of_the_clean_work": -0.2}}, "agreement": "In RPBE it lowers the work of this parting, which may not be the easiest. In r²SCAN and PBEsol the value is within 0.05 eV of zero. They span 0.24 eV, or 114% of the largest."}, "with_the_guest_on_the_face_of_the_other_material": "No form there counted, so there's no value, though that parting may be the easier one.", "notes_on_the_results": {"doubts": ["In r²SCAN, PBEsol and RPBE, on the faces, the cell without the guest is magnetic, and the guest can change its moments.", "The clean NiAl parts more easily within itself, so this isn't where the joint would break, and its own atoms may also gain by staying on the other face."]}}, "structure": {"about": "The lowest form at the interface, relaxed in r²SCAN, in Å, from the guest outwards. The interface is normal to z.", "cell": [[0.0, 8.099, 0.0], [-11.454, 0.0, 0.0], [0.233, -0.344, 24.457]], "atoms": "Ni 0.00 0.00 0.00; Al -0.08 -1.22 1.95; Ni -1.34 1.92 -0.12; Ni 1.28 2.04 -0.05; Ni 1.46 -0.05 -1.96; Ni -1.47 -0.04 -1.98; Ni 1.34 -2.07 0.14; Ni -1.39 -2.08 0.15; Al -2.65 -0.07 0.18; Al 2.66 -0.02 0.16; Al -0.01 -2.01 -1.89; Al 0.00 1.96 -2.05; Al 2.26 2.02 2.05; Al -2.26 2.21 1.98; N -0.30 -0.75 3.77; Al 0.01 -0.04 -3.97; Al 2.85 2.00 -1.91; Al -0.18 3.97 0.16; Al 2.86 -2.06 -1.86; Al -2.88 2.02 -1.91; Al -2.87 -2.11 -1.84; Al 2.84 -1.97 2.11; Al -2.67 -2.70 2.05; Ni 1.16 -3.66 2.05; N 1.80 1.52 3.82; Ni -4.04 -0.01 2.04; Ni 4.12 1.96 0.21; N -1.48 2.22 3.75; Ni -4.19 1.89 0.18; Ni -1.46 -2.05 -3.89; Ni 1.44 -2.08 -3.89; Ni 4.28 -0.03 -1.80; Ni -4.25 -0.04 -1.86; Al 1.43 -0.25 4.42; Ni 1.38 4.03 -1.91; Ni -1.43 4.02 -1.94; Ni -1.47 1.99 -3.98; Ni 1.47 2.00 -3.98; Ni -4.19 -2.14 0.25; Al -1.73 0.44 4.38; Ni 4.33 -0.06 1.93; Ni 4.29 -2.05 0.23; Ni -2.74 3.91 0.19; Al 2.72 4.03 0.14; Al 2.89 -0.04 -3.92; Al -2.89 -0.03 -3.93; N 2.79 -1.47 3.95; Al 0.32 2.67 4.35; Al -0.65 -2.49 4.47; N -3.49 0.01 3.94; N -2.43 -2.87 3.92; N 0.70 -3.68 3.95; Al -5.62 -0.07 0.15; Al -0.02 4.02 -3.94; Ni 4.07 3.86 2.06; Ni -4.32 3.60 2.04; Al 3.51 1.97 4.53; Al 2.43 -3.25 4.53; Ni -1.43 -0.03 -5.95; Ni -4.29 4.00 -1.78; Ni 4.28 4.01 -1.82; Ni -4.31 -2.04 -3.88; Ni 4.32 2.00 -3.91; Ni 4.32 -2.06 -3.88; Ni 1.45 -0.02 -5.99; Al -3.81 -1.70 4.54; Ni -4.33 2.00 -3.92; Al 0.00 -2.05 -5.91; N 4.90 0.82 3.84; Al 5.57 1.88 2.21; Al 0.00 2.00 -5.96; Al 2.88 4.02 -3.89; Al -2.80 3.44 4.46; Al -2.89 4.02 -3.92; Al -5.74 1.97 -1.82; Al -5.71 -2.07 -1.82; Al -5.64 -2.16 2.16; Al 4.53 -0.96 4.49; N 1.40 -0.27 6.33; N -1.71 0.44 6.31; N 3.84 3.72 4.03; Al -4.79 1.20 4.55; N -4.56 2.98 3.96; N 0.35 2.64 6.30; N -0.67 -2.49 6.37; Al 2.87 -2.05 -5.91; Al -2.87 -2.05 -5.92; Al 2.88 2.00 -5.95; Al -2.88 2.00 -5.96; Al -5.74 -0.03 -3.88; Al 5.70 3.95 0.19; Al -0.34 -0.73 6.94; N -5.55 -2.17 4.04; Al 1.73 1.48 6.94; Ni 1.44 4.03 -5.93; Ni -1.44 4.02 -5.98; Ni 4.29 -0.02 -5.97; Ni -4.32 -0.03 -5.95; Al -1.38 2.19 6.93; N 3.49 1.92 6.41; N 2.44 -3.23 6.42; Al 2.77 -1.46 6.95; N -3.79 -1.75 6.43; N -2.75 3.40 6.37; Al -3.44 0.01 6.97; Al 0.69 -3.70 6.94; N 4.52 -0.99 6.40; Al -2.41 -2.94 6.97; Al -5.71 4.02 -3.86; Al 0.04 -0.02 -8.02; N -4.84 1.19 6.42; Al 5.56 -3.93 4.55; Ni 1.43 -2.06 -7.90; Ni -1.40 -2.05 -7.91; Ni -1.42 1.97 -7.97; Ni 1.44 2.02 -7.97; Ni 4.30 4.03 -5.92; Ni -4.31 4.02 -5.96; Al -2.85 -0.03 -7.97; Al -5.73 -2.05 -5.92; Al -5.73 2.00 -5.93; Al 2.86 -0.01 -8.06; Al 4.87 0.75 7.01; Al 3.82 3.69 6.99; Al -4.50 2.96 6.98; N -0.36 -0.72 8.84; Al -0.01 4.02 -8.01; N 1.73 1.50 8.84; Al -5.55 -2.19 6.98; N -1.39 2.22 8.83; Ni 4.27 -2.04 -7.93; Ni 4.28 2.03 -7.94; Ni -4.29 -2.04 -7.94; Ni -4.31 1.99 -7.94; Al 2.85 4.03 -7.97; N 2.76 -1.45 8.85; N 5.57 -3.96 6.45; Al -2.85 4.02 -8.01; Al 1.38 -0.26 9.41; N -3.46 0.03 8.88; N 0.69 -3.67 8.85; Al -1.72 0.47 9.47; N -2.41 -2.93 8.87; Al -0.67 -2.47 9.46; Al 0.35 2.68 9.43; Al -5.75 -0.02 -8.00; Ni -1.37 -0.04 -9.99; Al 0.01 -2.04 -9.95; N 4.86 0.77 8.90; Al 0.01 2.00 -9.99; Al 3.47 1.95 9.47; Al 2.43 -3.21 9.45; Al -3.79 -1.73 9.44; N 3.81 3.70 8.88; Ni 1.46 0.00 -10.25; N -4.51 2.96 8.87; Al -2.76 3.40 9.42; Al 4.51 -0.99 9.43; Al -2.85 -2.04 -9.91; Al 2.85 -2.05 -9.94; Al -2.88 1.99 -9.96; Al 2.89 2.03 -10.01; Al -5.73 4.03 -7.98; N -5.55 -2.18 8.89; Al -4.84 1.21 9.49; Ni -4.26 -0.01 -9.96; Ni 1.39 4.04 -10.02; Ni 4.30 0.01 -10.13; Ni -1.44 3.99 -10.17; N 1.38 -0.29 11.30; N -1.72 0.46 11.38; Ni 4.24 4.05 -9.97; Al -5.72 -2.04 -9.89; N 0.36 2.63 11.33; Ni -4.31 4.02 -10.04; Al 5.56 -3.95 9.45; N -0.65 -2.51 11.37; Al -5.73 2.02 -9.97; Al -0.34 -0.74 12.02; N 3.47 1.92 11.38; N 2.44 -3.22 11.37; N -3.78 -1.77 11.35; N -2.77 3.37 11.30; Al 1.72 1.44 11.92; N 4.51 -1.03 11.32; Al -1.38 2.23 11.95; Al 2.76 -1.44 11.92; N -4.85 1.19 11.41; Al -2.40 -3.01 11.92; Al -3.45 -0.03 12.05; Al 0.71 -3.74 12.01; Al 4.85 0.71 11.97; Al 3.81 3.68 12.04; Al -4.51 2.97 12.00; N 5.55 -3.97 11.35; Al -5.55 -2.20 11.85"}, "run_times": ["relaxations with the learned potential PET-MAD, which propose the guest's sites, 3 runs (128 to 196 atoms): 70 to 287 s each on 16 vCPUs (AMD EPYC, Intel Xeon).", "r²SCAN relaxation, 4 runs (128 to 196 atoms): 128 to 328 s each on 8 vCPUs (AMD EPYC).", "r²SCAN single point, with a search for lower electronic states, in the DFT code, 2 runs (128 atoms): 36 to 39 s each on one H200.", "PBEsol stresses of the perfect crystal, for its lattice, in the DFT code (2 atoms): 5 s on 16 vCPUs (AMD EPYC).", "PBEsol single point, with a search for lower electronic states, in the DFT code, 2 runs (128 atoms): 19 to 28 s each on one H200.", "RPBE stresses of the perfect crystal, for its lattice, in the DFT code (2 atoms): 7 s on 16 vCPUs (AMD EPYC).", "RPBE single point, with a search for lower electronic states, in the DFT code (128 atoms): 26 s on one H200.", "RPBE single point, with a search for lower electronic states, in the DFT code, 5 runs (128 to 196 atoms): 23 to 114 s each on one H100.", "r²SCAN relaxation, 16 runs (196 atoms): 260 to 1,524 s each on 16 vCPUs (AMD EPYC, Intel Xeon, Intel Xeon 6975P-C).", "r²SCAN single point, with a search for lower electronic states, in the DFT code, 4 runs (196 atoms): 52 to 179 s each on one H100.", "r²SCAN single point, with a search for lower electronic states, in the DFT code, 8 runs (196 atoms): 314 to 1,285 s each on 32 vCPUs (AMD EPYC, Intel Xeon).", "PBEsol single point, with a search for lower electronic states, in the DFT code (196 atoms): 310 s on 16 vCPUs (AMD EPYC).", "PBEsol single point, with a search for lower electronic states, in the DFT code, 4 runs (196 atoms): 24 to 94 s each on one H100.", "RPBE single point, with a search for lower electronic states, in the DFT code (196 atoms): 472 s on 16 vCPUs (AMD EPYC).", "r²SCAN relaxation, 3 runs (196 atoms): 29 to 44 s each on one H100."]}